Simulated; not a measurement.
{"material": "amorphous Al₄₀Si₄₀Ca₂₀ oxynitride with 28% N", "nominal_atomic_percent": {"Al": 16.64, "Ca": 8.32, "N": 16.35, "O": 42.04, "Si": 16.64}, "how_its_cells_were_made": "The learned potential PET-MAD-S 1.6 cooled 6 melts of about 101 atoms (starting temperature 3600 to 4100 K) at 80 to 90 K/ps, with its pressure corrected to DFT's, to 45% of their starting temperature, and then to 300 K in a few ps. VASP, in r²SCAN+rVV10 without spin, then relaxed each glass's atoms and volume at 0 K. Springs kept the hot anions from pairing. So fast a quench leaves more disorder than a real glass has, and the composition may really crystallise or unmix.", "cell": "Number 6 of 6. One cell's values scatter about the glass's.", "atoms_in_the_cell": {"Al": 16, "Ca": 8, "N": 16, "O": 42, "Si": 17}, "structure": {"method": "A learned potential's quench, last relaxed in r²SCAN+rVV10 by our DFT code.", "cubic_cell_side_angstrom": 10.705, "positions_angstrom": {"Al": [[2.82, 10.59, 2.44], [4.21, 8.5, 0.73], [10.62, 5.14, 9.66], [0.4, 4.29, 2.07], [6.78, 2.6, 4.65], [2.42, 6.93, 9.26], [7.07, 1.98, 10.06], [0.6, 8.17, 6.96], [10.64, 8.44, 4.27], [8.92, 7.43, 8.61], [5.85, 5.54, 1.76], [2.76, 3.69, 2.87], [1.82, 0.33, 7.43], [6.88, 8.65, 10.49], [4.29, 3.2, 0.29], [2.43, 3.84, 9.18]], "Ca": [[1.85, 7.33, 2.16], [8.01, 4.04, 7.65], [1.65, 5.58, 5.72], [4.13, 3.1, 6.67], [9.89, 0.17, 8.93], [5.69, 7.48, 7.25], [4.22, 0.37, 9.43], [10.46, 1.37, 4.21]], "N": [[2.51, 8.23, 10.62], [1.25, 2.63, 2.32], [8.08, 2.36, 5.86], [5.56, 1.8, 0.35], [8.12, 8.87, 1.1], [10.43, 7.13, 5.52], [1.55, 9.61, 6.38], [4.14, 9.7, 5.04], [4.31, 3.18, 2.14], [2.14, 0.2, 0.86], [2.59, 2.62, 10.45], [3.72, 8.91, 2.42], [7.58, 4.96, 1.99], [9.75, 0.19, 2.21], [3.48, 0.99, 7.17], [9.77, 8.82, 7.73]], "O": [[9.9, 6.65, 9.76], [0.45, 1.51, 7.42], [6.86, 1.84, 8.29], [7.85, 8.04, 5.95], [2.03, 3.7, 7.48], [6.64, 1.94, 3.07], [8.36, 0.89, 10.52], [1.67, 7.01, 7.7], [1.92, 5.16, 2.27], [10.34, 3.9, 8.36], [4.22, 3.91, 8.97], [8.18, 5.49, 4.9], [4.55, 0.51, 2.8], [0.01, 1.67, 0.06], [6.37, 9.19, 3.33], [4.34, 6.02, 5.9], [8.73, 6.12, 7.38], [8.08, 7.23, 3.21], [5.66, 3.86, 5.06], [8.02, 10.56, 7.06], [1.7, 5.34, 9.78], [5.16, 4.95, 0.22], [10.49, 8.33, 2.51], [5.17, 9.67, 7.61], [1.58, 10.36, 9.06], [4.18, 6.62, 9.12], [0.26, 3.54, 5.64], [7.81, 3.61, 10.22], [5.02, 5.8, 3.26], [3.18, 4.2, 4.54], [9.66, 9.78, 5.02], [10.02, 5.2, 3.1], [10.09, 4.49, 0.55], [1.89, 0.03, 3.91], [6.3, 5.34, 8.3], [10.63, 9.39, 0.09], [6.01, 7.39, 1.31], [5.34, 9.43, 10.53], [8.92, 2.67, 1.76], [1.77, 8.16, 4.26], [7.31, 7.95, 9.03], [5.83, 1.0, 5.93]], "Si": [[2.38, 9.52, 4.96], [5.08, 5.29, 9.28], [4.59, 10.64, 6.48], [4.83, 9.63, 3.48], [1.55, 9.67, 10.53], [8.5, 5.64, 3.28], [9.72, 9.38, 1.51], [9.41, 1.3, 1.04], [4.62, 5.08, 4.64], [7.26, 1.26, 6.79], [7.18, 8.2, 2.31], [5.36, 1.87, 2.09], [8.85, 6.65, 5.87], [0.5, 3.13, 7.15], [8.51, 4.01, 0.92], [1.51, 1.84, 0.79], [8.85, 9.32, 6.38]]}}, "density": {"method": "The volume that VASP's r²SCAN+rVV10 gave after the learned potential's quench.", "known_error": "It was 4% from the measured density (root mean square) in 45 oxide glasses and dense films.", "g_per_cm3": 2.88}, "thermal_conductivity": {"method": "Calculated by the harmonic theory of Allen and Feldman, in r²SCAN+rVV10 without spin, by our plane-wave PAW DFT code. That relaxed the cell's atoms again at its volume, to 0.003 eV/Å, and found its force constants by perturbation theory, at 500 eV and Γ. They were interpolated to 4×4×4 wavevectors, with the long-ranged forces of the Born charges. A mode's diffusivity sums its couplings to the others by the heat flux, and we gave that sum's delta function a Gaussian's standard deviation of 1.5 meV, which is four spacings of the lower half of the modes. The modes have Bose–Einstein statistics, and the structure is frozen at every temperature. Anharmonicity, the long free paths of sound waves, any electrons' heat and a film's interfaces are left out.", "known_error": "It usually reads low, and it failed its check on films. For about 55 bulk oxide glasses at room temperature, it gave a median 0.8 of the measured value, and 0.65 to 1.1 for eight in ten. About a quarter of those were measured as diffusivities, which we multiplied by our own heat capacities. For 19 oxide and nitride films the median was 0.8 too, but that range was 0.5 to 1.6, and it predicted the changes between one laboratory's films no better than assuming none. In–Zn and In–Ga–Zn oxides read 0.45 to 0.75, and no oxide of Hf or Zr could be checked. Other temperatures are nearly unchecked, and the cold values can be much lower still, as Si₃N₄'s was at 100 K.", "at_300_k_w_per_m_k": 1.04, "along_x_y_and_z_at_300_k_w_per_m_k": [1.12, 1.0, 1.0], "by_temperature_w_per_m_k": {"100 K": 0.483, "150 K": 0.7, "200 K": 0.851, "250 K": 0.96, "300 K": 1.04, "400 K": 1.15, "500 K": 1.21, "600 K": 1.25}}, "dielectric_response": {"method": "Perturbation theory in r²SCAN+rVV10 by our DFT code, on a shifted 2×2×2 mesh, with the ions' part from the harmonic modes at Γ. One soft mode can dominate that part in a cell.", "known_error": "These weren't themselves checked against measurements. In 356 oxide cells both constants were a median 2% above those of a method in VASP, whose static constant erred by about 25% against measured oxides. That one was 1.6 to 1.8 times too high for five of nine films with much La or Zr, and only 0.4 to 0.6 of the four highest measured constants, those of Nb₂O₅, SrTa₂O₆, LaLuO₃ and a bismuth borate.", "electronic_dielectric_constant": 3.02, "static_dielectric_constant": 9.37, "mean_born_charges_e": {"Al": 2.6, "Ca": 2.41, "N": -2.16, "O": -1.87, "Si": 3.06}}, "run_times": ["r²SCAN+rVV10 relaxation, perturbation theory with a field and Allen–Feldman sums in our DFT code (99 atoms): 449 s on 16 vCPUs (AMD EPYC)."]}